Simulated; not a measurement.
{"formula": "MgO", "crystal": "MgO", "space_group": "Fm-3m", "property": "how much a point defect lowers the lattice thermal conductivity", "of": {"defect": "Pd on Mg's site", "site": "4a (0, 0, 0)", "charge": 2, "unpaired_electrons": 0, "guest's_distance_from_that_site_in_r²SCAN_Å": 0.0, "masses_amu": {"Pd": 106.4, "Mg": 24.3}, "1e20_per_cm3_as_percent_of_the_atoms": 0.092}, "series": ["Defects on Mg's site in MgO, at a charge of +2, as scatterers of heat", "Pd on Mg's site in MgO, at each charge, as a scatterer of heat", "Pd on Mg's site in different crystals, at a charge of +2, as a scatterer of heat"], "method": {"programs": "VASP 6.6.1 for the forces, phono3py 4.13 for three-phonon scattering and the Boltzmann equation, FourPhonon 1.3 for four-phonon scattering, and our own scripts for the sum over the three lowest branches, isotope scattering (by Tamura's formula), relaxations, force constants and T-matrix", "steps": ["The defect's spin and starting structure were taken from a separate search of ours in VASP, among several structures. By that search's energies in r²SCAN, set against HSE06's band edges, this is its stable charge for Fermi levels from 0 to 1.91 eV above the valence-band top, in a gap of 6.54 eV.", "It was relaxed in r²SCAN in supercells of 64 and 216 sites, and from r²SCAN's structure in HSE06 and in PBEsol in 64, each at that method's own lattice constants, in a uniform background charge. Since one k-point can distort a defect in the small supercell, r²SCAN relaxed it there with 4 symmetric ones, and the force that one alone then leaves was taken out of the other two methods' relaxations. Its distances and stretching constants are given for the large supercell in r²SCAN, and for the small one in the other two.", "In each of those, force constants were calculated for the guest and its first neighbours, and for any far-moved or spin-bearing atoms and their neighbours, by moves of ±0.02 Å, with symmetry used for equivalent atoms. In r²SCAN's small supercell that was done for the nearest 19 atoms, out to about the second neighbours, and every method takes the outer ones' part from there. HSE06 and PBEsol take the change from the small supercell to the large one from r²SCAN. Further out, to about 8 Å, the change in the force constants comes from the defect's strain and the pure crystal's third-order constants.", "Each phonon's rate of scattering is the T-matrix's, which holds to all orders for one defect in an endless crystal (after Mingo and others, 2010). It's averaged over the defect's orientations, multiplied by the concentration, and added to the phonon's other rates. A rate that is given for a frequency is a weighted mean over the phonons within about 12% of it, each scaled to it as the fourth power (or within about 20% and as the square, for the pure crystal's). So near a sharp resonance it can be far from the rate at that very frequency. Mass and bonds interfere, so their separate parts don't add up to the whole. A resonance here is a frequency at which one scattering channel's phase shift rises through an odd multiple of π/2, where that channel scatters as strongly as it can. It may be sharp or very broad, and is counted only if the shift goes on by at least 0.1π before it falls back. The shifts are found with the crystal's spectrum smoothed over about 0.2% of its highest frequency, so a resonance that needs a sharper feature of that spectrum, such as a flat band's edge, isn't counted. In 200 tests on coarser grids of frequencies and wavevectors, 96% gave the same result within 3%. In the others the lowest resonance moved by up to 60%, or was found on only one grid.", "The pure crystal was relaxed in each method, at 0 K and with no thermal expansion. HSE06's was relaxed in r²SCAN with the hybrid's change in the forces and stress added, as found in a supercell of 64 atoms.", "Its harmonic force constants come from moving each atom by ±0.02 Å, in r²SCAN in a supercell of 216 atoms. HSE06's and PBEsol's are those, plus the method's own difference from r²SCAN in 64 atoms. Each supercell has one k-point, away from Γ, and a cutoff of 420 eV. The dipoles' long-range part has VASP's Born charges in PBEsol, and the electronic permittivity in r²SCAN from our DFT code. It's multiplied by 1.01 in HSE06 and 0.92 in PBEsol, as fitted to their distant force constants.", "Its third- and fourth-order constants were fitted to the forces in small, randomly shaken supercells, in r²SCAN and in PBEsol. HSE06 has no fit of its own. It takes r²SCAN's, with the third order multiplied by 0.98, the ratio of the two methods' cubic forces in one shaken supercell.", "The conductivity is the lattice's alone, with three-phonon, four-phonon and natural isotope scattering, and is a mean over directions unless one is named. Relaxation times were summed over a mesh of 29,791 wavevectors, except in the three lowest branches, which our own script summed over 6,000 distinct ones that crowd towards Γ. There the three- and four-phonon rates are interpolated, with the three-phonon ones near Γ calculated on meshes two and four times as fine. For longer waves than were calculated, both are taken to fall as the square of the frequency. What the full solution of the Boltzmann equation adds to the relaxation times' result was taken from a mesh of 9,261 wavevectors, and the tunnelling between branches was added."], "known_error": "This method missed our pass mark against measurements at 300 K. For 11 impurities that give few free carriers, r²SCAN's added thermal resistivity is typically off by a factor of 1.6, either way, where the mark was 1.5. The worst three are off by 2.5 to 3, and the conductivity itself typically by 22%. Of 21 pairs of their samples that differ clearly, 15 are in the right order. A twelfth impurity gave no result. No oxide is in that check. It's much worse for dopants that give free carriers. For five in Si, 3C-SiC and GaN, the measured added resistivity is typically four times r²SCAN's, and can be far more, probably because the carriers' own scattering is left out. So these values aren't those of a crystal with that many free carriers. The change in the force constants is cut off beyond the nearest atoms, in every method alike. Against r²SCAN's own forces for a frozen sound wave, on ten dopants, that put the bonds' part of the scattering off by about 10% in the middle of the acoustic band, and by a typical factor of 1.5 (2.7 at worst) at the lowest frequencies tested, either way. Against published calculations of 12 defects, r²SCAN's added resistivity is within 40% for nine. For three shallow dopants it's about two to four times smaller than theirs, which we haven't explained."}, "results": {"r²SCAN": {"mean_conductivity_at_300_K_without_free_carriers_W_per_m_K": {"pure": 50.4, "1e17 per cm³": 50.3, "1e18 per cm³": 50.1, "1e19 per cm³": 48.2, "1e20 per cm³": 37.0, "1e21 per cm³": 16.4}, "defects_per_cm3_that_lower_it_by": {"a tenth": 2.6e+19, "half": 3.6e+20}, "with_1e20_defects_per_cm3": {"fall_at_300_K_percent": 27, "added_thermal_resistivity_at_300_K_m_K_per_kW": 7.2, "conductivity_at_300_K_with_part_of_the_scattering_W_per_m_K": {"the change of mass alone": 41.0, "the change of the bonds alone": 44.4}, "other_conductivities_W_per_m_K": {"at 200 K": {"pure": 81.8, "with_defects": 51.9}, "at 400 K": {"pure": 36.0, "with_defects": 28.7}, "at 600 K": {"pure": 22.3, "with_defects": 19.3}, "with boundaries that limit free paths to 20 nm, at 300 K": {"pure": 19.7, "with_defects": 16.4}, "with boundaries that limit free paths to 100 nm, at 300 K": {"pure": 32.9, "with_defects": 24.7}, "with boundaries that limit free paths to 1000 nm, at 300 K": {"pure": 44.2, "with_defects": 31.9}}, "below_which_half_of_the_heat_is_carried_by_relaxation_times_at_300_K": {"frequency_THz": {"pure": 6.9}, "free_path_nm": {"pure": 33}}, "mean_scattering_rates_of_phonons_at_300_K_per_ns": {"2 THz": {"by_the_defects": 1.0, "by_their_mass_alone": 1.6, "by_their_bonds_alone": 0.028, "in_the_pure_crystal": 55}, "3 THz": {"by_the_defects": 6.0, "by_their_mass_alone": 17, "by_their_bonds_alone": 0.16, "in_the_pure_crystal": 140}, "4 THz": {"by_the_defects": 28, "by_their_mass_alone": 220, "by_their_bonds_alone": 0.57, "in_the_pure_crystal": 300}, "6 THz": {"by_the_defects": 170, "by_their_mass_alone": 82, "by_their_bonds_alone": 6.2, "in_the_pure_crystal": 330}, "8 THz": {"by_the_defects": 87, "by_their_mass_alone": 30, "by_their_bonds_alone": 46, "in_the_pure_crystal": 370}, "12 THz": {"by_the_defects": 160, "by_their_mass_alone": 21, "by_their_bonds_alone": 160, "in_the_pure_crystal": 540}}}, "lowest_resonance": {"frequency_THz": 11}, "the_guest's_neighbours": [{"to": "6 O", "distance_Å": 2.03, "stretching_constant_eV_per_Å2": 10.4}], "Mg's_neighbours_in_the_pure_crystal": [{"to": "6 O", "distance_Å": 2.1, "stretching_constant_eV_per_Å2": 1.4}], "principal_stiffnesses_against_moving_that_atom_alone_eV_per_Å2": {"Pd": [38.7, 38.7, 38.7], "Mg in the pure crystal": [12.3, 12.3, 12.3]}}, "HSE06": {"mean_conductivity_at_300_K_without_free_carriers_W_per_m_K": {"pure": 51.2, "1e17 per cm³": 51.2, "1e18 per cm³": 51.0, "1e19 per cm³": 49.1, "1e20 per cm³": 37.8, "1e21 per cm³": 16.6}, "defects_per_cm3_that_lower_it_by": {"a tenth": 2.7e+19, "half": 3.6e+20}, "with_1e20_defects_per_cm3": {"fall_at_300_K_percent": 26, "added_thermal_resistivity_at_300_K_m_K_per_kW": 6.9, "conductivity_at_300_K_with_part_of_the_scattering_W_per_m_K": {"the change of mass alone": 41.6, "the change of the bonds alone": 44.2}, "other_conductivities_W_per_m_K": {"at 200 K": {"pure": 83.3, "with_defects": 53.2}, "at 400 K": {"pure": 36.7, "with_defects": 29.3}, "at 600 K": {"pure": 22.6, "with_defects": 19.7}, "with boundaries that limit free paths to 20 nm, at 300 K": {"pure": 19.8, "with_defects": 16.4}, "with boundaries that limit free paths to 100 nm, at 300 K": {"pure": 33.2, "with_defects": 24.9}, "with boundaries that limit free paths to 1000 nm, at 300 K": {"pure": 44.8, "with_defects": 32.4}}, "below_which_half_of_the_heat_is_carried_by_relaxation_times_at_300_K": {"frequency_THz": {"pure": 6.8}, "free_path_nm": {"pure": 34}}, "mean_scattering_rates_of_phonons_at_300_K_per_ns": {"2 THz": {"by_the_defects": 1.0, "by_their_mass_alone": 1.6, "by_their_bonds_alone": 0.032, "in_the_pure_crystal": 53}, "3 THz": {"by_the_defects": 6.0, "by_their_mass_alone": 18, "by_their_bonds_alone": 0.22, "in_the_pure_crystal": 130}, "4 THz": {"by_the_defects": 28, "by_their_mass_alone": 230, "by_their_bonds_alone": 0.79, "in_the_pure_crystal": 290}, "6 THz": {"by_the_defects": 170, "by_their_mass_alone": 81, "by_their_bonds_alone": 12, "in_the_pure_crystal": 330}, "8 THz": {"by_the_defects": 96, "by_their_mass_alone": 30, "by_their_bonds_alone": 70, "in_the_pure_crystal": 370}, "12 THz": {"by_the_defects": 160, "by_their_mass_alone": 21, "by_their_bonds_alone": 160, "in_the_pure_crystal": 540}}}, "lowest_resonance": {"frequency_THz": 11}, "the_guest's_neighbours": [{"to": "6 O", "distance_Å": 2.01, "stretching_constant_eV_per_Å2": 10.3}], "Mg's_neighbours_in_the_pure_crystal": [{"to": "6 O", "distance_Å": 2.1, "stretching_constant_eV_per_Å2": 1.3}], "principal_stiffnesses_against_moving_that_atom_alone_eV_per_Å2": {"Pd": [41.0, 41.0, 41.0], "Mg in the pure crystal": [12.3, 12.3, 12.3]}}, "PBEsol": {"mean_conductivity_at_300_K_without_free_carriers_W_per_m_K": {"pure": 50.5, "1e17 per cm³": 50.5, "1e18 per cm³": 50.3, "1e19 per cm³": 48.3, "1e20 per cm³": 36.4, "1e21 per cm³": 15.4}, "defects_per_cm3_that_lower_it_by": {"a tenth": 2.4e+19, "half": 3.2e+20}, "with_1e20_defects_per_cm3": {"fall_at_300_K_percent": 28, "added_thermal_resistivity_at_300_K_m_K_per_kW": 7.7, "conductivity_at_300_K_with_part_of_the_scattering_W_per_m_K": {"the change of mass alone": 41.0, "the change of the bonds alone": 43.3}, "other_conductivities_W_per_m_K": {"at 200 K": {"pure": 81.1, "with_defects": 49.9}, "at 400 K": {"pure": 36.2, "with_defects": 28.4}, "at 600 K": {"pure": 22.3, "with_defects": 19.1}, "with boundaries that limit free paths to 20 nm, at 300 K": {"pure": 20.0, "with_defects": 16.4}, "with boundaries that limit free paths to 100 nm, at 300 K": {"pure": 33.5, "with_defects": 24.7}, "with boundaries that limit free paths to 1000 nm, at 300 K": {"pure": 44.8, "with_defects": 31.6}}, "below_which_half_of_the_heat_is_carried_by_relaxation_times_at_300_K": {"frequency_THz": {"pure": 6.9}, "free_path_nm": {"pure": 30}}, "mean_scattering_rates_of_phonons_at_300_K_per_ns": {"2 THz": {"by_the_defects": 1.2, "by_their_mass_alone": 1.8, "by_their_bonds_alone": 0.055, "in_the_pure_crystal": 55}, "3 THz": {"by_the_defects": 8.3, "by_their_mass_alone": 20, "by_their_bonds_alone": 0.25, "in_the_pure_crystal": 150}, "4 THz": {"by_the_defects": 45, "by_their_mass_alone": 260, "by_their_bonds_alone": 0.78, "in_the_pure_crystal": 290}, "6 THz": {"by_the_defects": 170, "by_their_mass_alone": 74, "by_their_bonds_alone": 12, "in_the_pure_crystal": 310}, "8 THz": {"by_the_defects": 90, "by_their_mass_alone": 27, "by_their_bonds_alone": 66, "in_the_pure_crystal": 350}, "12 THz": {"by_the_defects": 170, "by_their_mass_alone": 19, "by_their_bonds_alone": 170, "in_the_pure_crystal": 550}}}, "lowest_resonance": {"frequency_THz": 11}, "the_guest's_neighbours": [{"to": "6 O", "distance_Å": 2.02, "stretching_constant_eV_per_Å2": 9.9}], "Mg's_neighbours_in_the_pure_crystal": [{"to": "6 O", "distance_Å": 2.1, "stretching_constant_eV_per_Å2": 1.3}], "principal_stiffnesses_against_moving_that_atom_alone_eV_per_Å2": {"Pd": [37.7, 37.7, 37.7], "Mg in the pure crystal": [11.8, 11.8, 11.8]}}}, "agreement": "At 300 K, 1e20 of these defects per cm³ lower the mean conductivity by 27% in r²SCAN, 26% in HSE06 and 28% in PBEsol. So the methods agree closely on the added resistivity, whose largest value is 1.11 times the smallest. Beside that of the Mg that it replaces, the guest's mean stiffness is 214% higher in r²SCAN, 235% higher in HSE06 and 220% higher in PBEsol. In r²SCAN the change of mass alone scatters more than that of the bonds; in HSE06 and PBEsol the changes of mass and of the bonds scatter about equally. The lowest resonance is at 11 THz in r²SCAN, 11 THz in HSE06 and 11 THz in PBEsol.", "structure": {"host": {"cell_in_Å": {"r²SCAN": {"a": 4.193}, "HSE06": {"a": 4.197}, "PBEsol": {"a": 4.208}}, "sites_in_r²SCAN": [["Mg", "4a", 0.0, 0.0, 0.0], ["O", "4b", 0.5, 0.5, 0.5]], "starting_structure": "a measured one from the Crystallography Open Database"}, "the_guest's_place_in_r²SCAN_as_fractions_of_the_cell": [0.0, 0.0, 0.0], "nearby_atoms_in_r²SCAN_in_Å_from_the_guest_with_x_along_a_and_y_in_the_plane_of_a_and_b": [["Pd", 0.0, 0.0, 0.0], ["O", 0.0, 0.0, 2.03], ["O", 0.0, 2.03, 0.0], ["O", -2.03, 0.0, 0.0], ["O", 2.03, 0.0, 0.0], ["O", 0.0, -2.03, 0.0], ["O", 0.0, 0.0, -2.03], ["Mg", 2.13, 2.13, 0.0], ["Mg", -2.13, -2.13, 0.0], ["Mg", -2.13, 0.0, -2.13], ["Mg", 0.0, 2.13, -2.13], ["Mg", 2.13, 0.0, 2.13], ["Mg", 0.0, -2.13, 2.13], ["Mg", 2.13, -2.13, 0.0], ["Mg", 0.0, -2.13, -2.13], ["Mg", 2.13, 0.0, -2.13], ["Mg", -2.13, 2.13, 0.0], ["Mg", -2.13, 0.0, 2.13], ["Mg", 0.0, 2.13, 2.13]]}, "notes": {"on all the methods": ["These values are for this defect alone, spread at random, with no clusters or precipitates. The higher concentrations may be far more than the crystal can dissolve.", "A charged defect comes with free carriers or with other defects that balance its charge, and their own scattering is left out, as is any heat that carriers conduct. For a shallow dopant, the free carriers can scatter more than the dopant does.", "The charge's pull on the ions is included only within the supercell. In 16 tests in r²SCAN, carrying it on to 11 Å by Coulomb's law typically raised the added resistivity by about 10% (from −4 to +21%), so it's probably a little low here, unless other charges screen that pull. The rates at the lowest frequencies typically rose by half, and at most nearly threefold, while some others fell. In 56 more tests it moved the lowest resonance by over 10% in about a tenth, and at most by a factor of two.", "Spin–orbit coupling is left out.", "In r²SCAN, the added resistivity at 1e20 per cm³ changes by 0.78% without the finest mesh of wavevectors, by relaxation times, and by 3% if the second neighbours' own force constants come from the strain alone.", "The pure crystal's own force constants and scattering rates were calculated once beforehand, in 138 core-hours, which the runs below leave out.", "VASP prints its BRMIX warning once in a charged cell's first, rough run, since that starts from neutral atoms' density. That one is harmless."]}, "run_times": ["r²SCAN relaxation in VASP, 2 runs (64 to 216 atoms): 308 to 1,429 s each on 32 vCPUs (AMD EPYC).", "r²SCAN relaxation in VASP (64 atoms): 40 s on 16 vCPUs (Intel Xeon).", "r²SCAN force constants in VASP (64 atoms): 478 s on 16 vCPUs (Intel Xeon).", "the change in the force constants, and the supercell's stability, 4 runs: 2 to 3 s each on 4 vCPUs (AMD EPYC).", "r²SCAN force constants in VASP (216 atoms): 1,985 s on 32 vCPUs (Intel Xeon).", "the T-matrix, and the Boltzmann equation in phono3py, 3 runs: 305 to 517 s each on 16 vCPUs (AMD EPYC, Intel Xeon).", "the scattering's phase shifts, for any resonances, 3 runs: 69 to 89 s each on 16 vCPUs (AMD EPYC).", "HSE06 relaxation in VASP (64 atoms): 274 s on 16 vCPUs (Intel Xeon).", "HSE06 force constants in VASP (64 atoms): 951 s on 16 vCPUs (AMD EPYC).", "PBEsol relaxation in VASP (64 atoms): 69 s on 16 vCPUs (AMD EPYC).", "PBEsol force constants in VASP (64 atoms): 196 s on 16 vCPUs (AMD EPYC)."]}